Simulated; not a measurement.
{"formula": "CaHfO3", "space_group": "R-3", "property": "Seebeck coefficient against doping and temperature", "of": {"carriers": "holes"}, "method": {"name": "Boltzmann equation at a constant relaxation time, on HSE06's bands with spin–orbit coupling, as our own script fitted them to its levels and r²SCAN's", "program": "The DFT code and BoltzTraP2 26.3.1", "known_error": "In our only tests with gaps over 1 eV in r²SCAN, on three oxides and TiCoSb, whose gaps reach 2.2 eV, it fell short of all 14 measured coefficients, typically by a third."}, "notes": ["BoltzTraP2 interpolated the bands from 169 k-points that symmetry leaves distinct, and misses further points near the edges by about 4 meV.", "Each mass is that of one parabolic band with as many holes and the same conductivity or Seebeck coefficient.", "The values without an axis are for grains of all orientations side by side.", "While one sign of carrier conducts, the coefficient depends on how the relaxation time changes with energy, and not on its length. The second set of values has scattering in proportion to the density of states, which in doped crystals missed measurements by more, nearly always falling short, and sometimes had the wrong sign.", "Doping only moves the Fermi level in the static crystal's bands, which is crude at 10²¹ per cm³. Phonon drag and polarons are left out, and whether the crystal can be so doped or so heated isn't calculated.", "The remaining notes are on the crystal's structure and ground state.", "The gap in r²SCAN is typically 20 to 30% too narrow, by our tests."], "caution": "Some of these results are doubtful; see the notes after them.", "values": {"net_doping_per_cm3": [1e+18, 1e+19, 1e+20, 1e+21], "seebeck_coefficient_microvolt_per_K": {"300 K": [789, 591, 393, 202], "600 K": [855, 657, 459, 261], "900 K": [888, 690, 492, 293]}, "seebeck_coefficient_with_scattering_by_density_of_states_microvolt_per_K": {"300 K": [721, 523, 326, 140], "600 K": [818, 620, 422, 227], "900 K": [868, 669, 471, 274]}, "seebeck_coefficient_by_axis_microvolt_per_K": {"a": {"300 K": [784, 586, 388, 196], "600 K": [852, 654, 456, 258], "900 K": [887, 688, 490, 292]}, "c": {"300 K": [816, 618, 420, 230], "600 K": [868, 670, 472, 272], "900 K": [895, 697, 498, 299]}}, "conductivity_over_relaxation_time_1e18_per_ohm_m_s": {"300 K": [0.0073, 0.073, 0.72, 6.5], "600 K": [0.0042, 0.042, 0.42, 4.0], "900 K": [0.003, 0.03, 0.3, 2.9]}, "conductivity_over_relaxation_time_by_axis_1e18_per_ohm_m_s": {"a": {"300 K": [0.0092, 0.092, 0.91, 8.1], "600 K": [0.0052, 0.052, 0.51, 4.9], "900 K": [0.0037, 0.037, 0.37, 3.5]}, "c": {"300 K": [0.0034, 0.034, 0.34, 3.2], "600 K": [0.0024, 0.024, 0.23, 2.3], "900 K": [0.0018, 0.018, 0.18, 1.7]}}, "fermi_level_below_the_valence_band_top_eV": {"300 K": [-0.18, -0.12, -0.06, 0.0], "600 K": [-0.42, -0.3, -0.18, -0.06], "900 K": [-0.68, -0.5, -0.32, -0.14]}, "conductivity_mass_in_electron_masses": {"300 K": [3.9, 3.9, 3.9, 4.3], "600 K": [6.7, 6.7, 6.7, 7.1], "900 K": [9.3, 9.3, 9.3, 9.7]}, "seebeck_mass_in_electron_masses": {"300 K": [9.9, 9.9, 9.9, 9.8], "600 K": [8.2, 8.2, 8.2, 8.0], "900 K": [7.1, 7.1, 7.1, 6.9]}, "highest_power_factor_over_relaxation_time_1e10_W_per_m_K2_s": {"300 K": 26, "600 K": 27, "900 K": 25}, "doping_at_that_power_factor_per_cm3": {"300 K": 1e+21, "600 K": 1e+21, "900 K": 1e+21}, "seebeck_coefficient_at_that_power_factor_microvolt_per_K": {"300 K": 202, "600 K": 261, "900 K": 293}, "gap_of_these_bands_eV": 6.66}, "structure": {"cell": {"a": 5.541, "c": 15.222}, "sites": [["Ca", "6c", 0, 0, 0.1382], ["Hf", "6c", 0, 0, 0.3495], ["O", "18f", 0.0204, 0.3912, 0.9235]], "relaxed_in": "r²SCAN", "starting_structure": "a calculated one from the Open Quantum Materials Database"}, "ground_state": {"method": "r²SCAN", "program": "dft", "energy_above_hull_meV_per_atom": 31, "magnetic_order": "none"}, "notes_on_the_results": {"notes": ["The bands are r²SCAN's, corrected by a fit to HSE06's own levels at 40 k-points. Near the edges the fit misses a point that is left out of it by about 2 meV, on average.", "The bands have a gap of 6.66 eV, against a gap of 5.64 eV in r²SCAN with spin–orbit coupling.", "Within 0.3 eV of their top, the valence bands have maxima at a point near k = (0, 0.4, 0.63) (6 valleys), at a point near k = (0.05, 0.54, 0.15) (6 valleys, 0.10 eV lower), at Γ (one valley, 0.12 eV lower), at a point near k = (0.58, −0.48, 0.7) (6 valleys, 0.24 eV lower) and further off at other points. Here k is in the reciprocal axes of the conventional cell. Valleys with a barrier of under 15 meV between them count as one.", "The highest power factor is sought among the dopings of 10¹⁷ to 10²¹ per cm³ that give the coefficient the carriers' own sign, and leave the Fermi level within 0.5 eV of the gap. At 300, 600 and 900 K it is still rising at one of those limits.", "The remaining notes are on the crystal's structure and ground state.", "The crystal lies 31 meV per atom above another structure of this formula, one from the Materials Project in space group Pnma."]}, "run_times": {"this_property": ["r²SCAN+SOC single point with band energies, 5 runs (10 atoms, 4×4×4 k-mesh): from 8 s (bands at 12 k-points) to 19 s (bands at 74 k-points) on 16 vCPUs (AMD EPYC), summing to 66 s.", "r²SCAN+SOC single point with band energies, 2 runs (10 atoms, 4×4×4 k-mesh): 13 s (bands at 3 k-points) and 14 s (bands at 6 k-points) on 4 vCPUs (AMD EPYC).", "Gaussian-process model of a hybrid's correction to the bands, 3 runs: 1 to 2 s each on 4 vCPUs (AMD EPYC), summing to 4 s.", "HSE06+SOC single point with band energies, 2 runs (10 atoms, 3×3×3 k-mesh, light settings): 74 s (bands at 19 k-points) and 74 s (bands at 15 k-points) on 16 vCPUs (AMD EPYC).", "BoltzTraP2, band interpolation and Boltzmann transport (10 atoms, 11 bands, 169 irreducible k-points): 7 s on 4 vCPUs (AMD EPYC).", "BoltzTraP2, band interpolation and search for valleys (10 atoms, 11 bands, 169 irreducible k-points): 3 s on 4 vCPUs (AMD EPYC).", "Together these used 60 vCPU-minutes."]}}